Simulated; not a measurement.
{"formula": "(H3O)HSO4", "space_group": "P2_1/c", "property": "relaxed structure and formation energy", "method": {"name": "r²SCAN+rVV10", "program": "dft", "known_error": "On molecular and organic crystals with hydrogen in our tests, none with a Hubbard U, it put 14 formation energies 0.1 eV per atom below their measured enthalpies, and made volumes 5% too small, on average. Its competing phases and elements may have used any of our builds. Put on one zero, their energies agreed within 0.13 meV per atom in nine of ten, but about one magnetic run in fifty ended in another state."}, "notes": ["The hull is built from a list of measured and predicted phases of these elements, in the same method. Most of those were relaxed by a learned potential and then loosely by DFT, which in a few left the potential's cell as it was.", "The formation energy leaves out zero-point energy, which matters with so much hydrogen.", "The cohesive energy is relative to free atoms, and not to free molecules.", "A label such as H1 counts that element's sites, in the structure's order.", "In a crystal of molecules, the gap in r²SCAN+rVV10 was typically 35 to 45% narrower than by G₀W₀ in our tests."], "values": {"formation_energy_eV_per_atom": -1.214, "energy_above_hull_meV_per_atom": 0, "cohesive_energy_eV_per_atom": 3.88, "band_gap_eV": 6.54, "gap_is_direct": true, "least_direct_gap_eV": 6.54, "density_g_per_cm3": 2.09, "volume_Å3_per_atom": 9.23, "magnetic_order": "none", "dimensions_of_bonding": 0, "is_polar": false, "nearest_neighbours_Å": {"H–O": 1.0, "S–O": 1.45}, "neighbours": {"H1, H2, H3 and H4": "1 O at 1.00 to 1.02 Å, facing 1 O at 1.52 to 1.64 Å (O–H···O 167 to 177°)", "S": "4 O at 1.45 to 1.56 Å", "O1": "1 H at 1.00 Å and 1 S at 1.56 Å", "O2, O4 and O5": "1 S at 1.45 to 1.47 Å", "O3": "3 H (1 at 1.00, 1 at 1.01 and 1 at 1.02 Å)"}, "lowest_mixture_of_other_formulas": [{"formula": "H2SO4", "space_group": "P2_1/c", "share_of_atoms": 0.525, "formation_energy_eV_per_atom": -1.233, "structure_is_from": "the Materials Project"}, {"formula": "(H5O2)2(SO4)", "space_group": "P-42_1c", "share_of_atoms": 0.475, "formation_energy_eV_per_atom": -1.153, "structure_is_from": "the Materials Project"}], "energy_above_that_mixture_meV_per_atom": -19}, "measured": ["Measured at 160 K: a = 7.077 Å, b = 6.955 Å, c = 8.150 Å and β = 106.18° (Kemnitz et al., Acta Crystallographica C, 1996; COD 2005681). The relaxed volume is 4.2% smaller. In the measured cell, the relaxed fractional coordinates put every atom but H within 0.07 Å of its measured place, and every H within 0.24 Å. A measured place of H is often rough, above all where it was found with X-rays, which hardly see H and put it too near the atom that it is bonded to.", "Measured: volume 9.63 Å³/atom (160 K, diffraction)."], "structure": {"cell": {"a": 6.944, "b": 6.917, "c": 8.005, "beta": 106.19}, "sites": [["H", "4e", 0.0932, 0.1834, 0.104], ["H", "4e", 0.2313, 0.6656, 0.795], ["H", "4e", 0.2769, 0.6163, 0.2252], ["H", "4e", 0.4073, 0.6933, 0.4177], ["S", "4e", 0.2494, 0.1557, 0.4569], ["O", "4e", 0.0559, 0.2408, 0.4926], ["O", "4e", 0.1713, 0.0638, 0.2852], ["O", "4e", 0.2701, 0.6973, 0.328], ["O", "4e", 0.3385, 0.0145, 0.5904], ["O", "4e", 0.3841, 0.1834, 0.9545]], "relaxed_in": "r²SCAN+rVV10", "before_relaxation": {"source": "a measured one from the Crystallography Open Database", "space_group": "P2_1/c", "cell": {"a": 7.077, "b": 6.955, "c": 8.15, "beta": 106.18}, "sites": [["H", "4e", 0.1025, 0.1856, 0.078], ["H", "4e", 0.2438, 0.6821, 0.8073], ["H", "4e", 0.2876, 0.6254, 0.2337], ["H", "4e", 0.3917, 0.7074, 0.3947], ["S", "4e", 0.2497, 0.1582, 0.4582], ["O", "4e", 0.0623, 0.2472, 0.4924], ["O", "4e", 0.1731, 0.069, 0.2896], ["O", "4e", 0.2742, 0.6997, 0.3252], ["O", "4e", 0.3318, 0.0165, 0.5887], ["O", "4e", 0.3862, 0.1857, 0.9585]]}}, "notes_on_the_results": {"notes": ["DFT reaches this structure both by itself and after a learned potential has taken the relaxation's first steps. No distortion of lower symmetry was looked for, except any that an order of spins or orbitals brings, so the crystal may be unstable against one.", "The strongest bonds, judged by their lengths, form separate HSO₄ and H₃O groups, and the shortest contact between those is H–O at 1.52 Å. Between atoms other than H it is O–O at 2.55 Å.", "The formation energy is relative to H₂ molecules, orthorhombic S₈ and O₂ molecules.", "Another structure of this formula, one from the Materials Project in space group P2_12_12_1, lies 2 meV per atom above the crystal, which counts as a tie, and its volume is about 5% smaller.", "The relaxed crystal is itself among the listed phases, one from the Materials Project, and the Materials Project or the COD lists a sample in its space group.", "No moments survive from a start with parallel spins.", "The band gap is direct, at Γ."]}, "run_times": {"relaxation_and_ground_state": ["The learned potential PET-MAD, first guess at the structure, which DFT may not use (40 atoms): 16 s on 4 vCPUs (AMD EPYC).", "r²SCAN+rVV10 single point, 2 runs (40 atoms, 24 k-points, spin-polarised): 9 to 10 s each on 16 vCPUs (AMD EPYC).", "r²SCAN+rVV10 relaxation, 4 runs (40 atoms): from 9 s (3×3×3 k-mesh, 7 steps) to 17 s (24 k-points, 12 steps) on 16 vCPUs (AMD EPYC), summing to 54 s.", "r²SCAN+rVV10 single point with band energies, 2 runs (40 atoms, 24 k-points): 9 s (bands at 16 k-points) and 17 s (bands at 84 k-points) on 16 vCPUs (AMD EPYC).", "Together these used 27 vCPU-minutes."]}}